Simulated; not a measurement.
{"molecule": "GeMe3(dmae)", "what": "The cross section and rate for the ionisation of (2-dimethylaminoethoxy)trimethylgermane by electrons, with its polarisability, in the gas", "formula": "C7H19GeNO", "ligands": {"Me": "methyl", "dmae": "2-dimethylaminoethoxo"}, "about": "Each species is calculated as one molecule in vacuum, in its lowest form found. Molecules are chosen to fill series, and some have never been made.", "series": ["The ions of MMe3(dmae), in the gas", "The ions of GeMe3X, in the gas"], "method": {"structure": "The lowest form found of the neutral, a singlet, from starts that the learned potential OrbMol-v2 proposed. It was relaxed in ωB97X-D3(BJ), in PySCF.", "cross_section": "The binary-encounter-Bethe (BEB) model of Kim and Rudd (Phys. Rev. A 50, 3954), a formula with no fitted constant, on the binding and kinetic energies of Hartree–Fock orbitals from PySCF 2.15.1. Those are in def2-TZVP. The level with the largest share (98%) of the orbital that ωB97X-D3(BJ)'s ion lacks is moved to ωB97M-V's vertical ionisation energy, as is any that lies above that, and the others keep Hartree–Fock's energies, which are often too deep. The rates depend strongly on those levels, so they're rougher than the peak. It's the total over all the ions that a collision gives, but leaves out excitation followed by autoionisation. Orbitals of like energies are listed together. Atoms beyond Ne have that basis uncontracted, and SBKJC core potentials, after Huo and Kim (Chem. Phys. Lett. 319, 576). Ionisation from those cores is left out.", "on_G₀W₀'s_levels": "The same sum, on ωB97X-D3(BJ)'s orbitals in that basis, with their binding energies from PySCF's G₀W₀ (density-fitted, by analytic continuation), and with no level moved. Each estimates a band of the photoelectron spectrum, without spin–orbit coupling, though beyond about 20 eV a real band often breaks up into satellites. Levels that DFT puts deeper than 40 eV only keep DFT's energies, and are marked so. A level's make-up is Löwdin's, in the free atoms' orbitals.", "dipole_and_polarisability": "ωB97M-V without its VV10 term, in PySCF, with all electrons in x2c-TZVPPall and diffuse functions. The polarisability is the electronic part alone, from the dipole in small static fields."}, "checks_against_measurements": ["On 13 measured peak cross sections of main-group molecules (etchants, CO2 and halides of Si, Ga, Ge and Sn), BEB on Hartree–Fock's levels is off by a mean of 1.54 Å² (20.6%), and it misses the limits that were set beforehand (20% in values, 50% in their differences, and 85% of those with the right sign). Its mean signed error is -9.8%, and its largest is 3.71 Å². Its differences between related molecules are 38% off, and 10 of the 11 that are clearly not zero have the right sign. On those 13, BEB on G₀W₀'s levels is off by 22.7%, and misses the limits too. On 7 more (alcohols, oxides of nitrogen and C2H2), which are too few to judge, the two are off by 12.5% and 20.6%, or 16.1% and 19.5% with a rough value for SiMe4.", "The rates, and the cross sections away from the peak, aren't checked.", "On 240 measured photoelectron bands up to 20 eV, of 50 small closed-shell molecules with no metal (matched in order), G₀W₀ is off by a mean of 0.24 eV (1.6%) and at most 1.0 eV, which passes the limit of 3% that was set beforehand. On 58 measured first bands of closed shells, many with heavy atoms, G₀W₀ is off by a mean of 0.15 eV (1.3%) and at most 0.5 eV, which passes the limit of 3% that was set beforehand. Radicals' aren't checked.", "On 16 measured polarisabilities (of hydrides, halides, three metallocenes and OsO4), ωB97M-V is off by a mean of 0.31 Å³ (3.6%), which passes the limit of 6% that was set beforehand, as do its trends. It had no case like this one, so this counts as unchecked."], "vertical_ionisation_energy_eV": {"ωB97M-V": 8.32, "PBE0-D3(BJ)": 7.99, "r²SCAN-D4": 7.71, "B2GP-PLYP-D3(BJ)": 8.31}, "Hartree–Fock_orbitals_[binding_eV,kinetic_eV,electrons]": [[9.7, 44.1, 2, "moved to the ionisation energy"], [10.7, 39.2, 2], [11.0, 33.2, 2], [11.9, 42.3, 4], [13.4, 36.3, 2], [13.9, 38.5, 2], [14.0, 31.7, 2], [14.3, 32.9, 2], [14.4, 28.2, 4], [14.7, 27.0, 4], [15.1, 25.6, 4], [15.3, 30.3, 2], [15.8, 28.2, 2], [16.2, 33.9, 2], [16.8, 32.6, 2], [17.7, 29.3, 4], [18.5, 31.3, 2], [21.4, 38.2, 2], [23.5, 40.0, 2], [24.9, 32.9, 4], [25.9, 33.3, 4], [27.1, 39.4, 2], [33.4, 47.2, 2], [35.6, 66.8, 2], [305.6, 435.9, 14], [423.1, 601.9, 2], [558.2, 794.4, 2]], "BEB_cross_section_Å²": {"10 eV": 0.283, "12 eV": 0.869, "15 eV": 2.69, "20 eV": 8.27, "30 eV": 16.8, "50 eV": 24.2, "70 eV": 25.9, "100 eV": 25.4, "200 eV": 20.3, "500 eV": 11.9, "1000 eV": 7.21}, "its_peak": {"eV": 76, "Å²": 26.0}, "BEB_rate_coefficient_for_Maxwellian_electrons_m³_per_s": {"kT = 2 eV": {"value": 5.6e-16, "with_the_methods'_highest_and_lowest_ionisation_energies": [5.6e-16, 7.1e-16]}, "kT = 3 eV": {"value": 4.4e-15, "with_the_methods'_highest_and_lowest_ionisation_energies": [4.4e-15, 5e-15]}, "kT = 5 eV": {"value": 3e-14, "with_the_methods'_highest_and_lowest_ionisation_energies": [3e-14, 3.2e-14]}, "kT = 10 eV": {"value": 1.7e-13, "with_the_methods'_highest_and_lowest_ionisation_energies": [1.7e-13, 1.7e-13]}}, "on_G₀W₀'s_levels": {"G₀W₀_levels_[binding_eV,kinetic_eV,electrons,make-up]": [[8.6, 45.8, 2, "58% N 2p, 20% H 1s"], [9.5, 50.2, 2, "47% O 2p, 30% C 2p"], [10.1, 44.7, 2, "40% O 2p, 37% C 2p"], [10.8, 35.3, 4, "49% C 2p"], [12.5, 36.6, 2, "49% C 2p, 32% H 1s"], [12.9, 39.3, 2, "47% C 2p, 23% H 1s"], [13.2, 31.9, 2, "54% C 2p, 38% H 1s"], [13.3, 36.1, 2, "51% C 2p, 27% H 1s"], [13.6, 28.4, 4, "58% C 2p, 36% H 1s"], [13.9, 27.8, 4, "58% C 2p, 34% H 1s"], [14.2, 26.9, 6, "57% C 2p, 33% H 1s"], [14.8, 30.6, 4, "52% C 2p, 24% H 1s"], [15.5, 33.1, 2, "50% C 2p, 20% H 1s"], [16.2, 29.1, 4, "52% C 2p"], [16.9, 31.0, 2, "43% C 2p, 21% O 2p"], [19.2, 39.1, 2, "30% H 1s, 27% C 2p"], [20.9, 41.3, 2, "32% C 2s, 28% H 1s"], [21.9, 33.8, 4, "51% C 2s, 38% H 1s"], [22.8, 32.3, 2, "47% C 2s, 31% H 1s"], [22.9, 36.3, 2, "47% C 2s, 31% H 1s"], [23.6, 39.6, 2, "47% C 2s, 20% H 1s"], [28.5, 48.7, 2, "40% N 2s, 25% C 2s"], [30.0, 65.6, 2, "58% O 2s"], [279.6, 435.5, 14, "99% C 1s", "DFT's"], [392.1, 601.4, 2, "100% N 1s", "DFT's"], [521.9, 793.8, 2, "100% O 1s", "DFT's"]], "BEB_cross_section_Å²": {"10 eV": 0.259, "12 eV": 1.23, "15 eV": 3.9, "20 eV": 10.5, "30 eV": 20.1, "50 eV": 27.8, "70 eV": 29.4, "100 eV": 28.5, "200 eV": 22.5, "500 eV": 13.1, "1000 eV": 7.92}, "its_peak": {"eV": 73, "Å²": 29.4}, "BEB_rate_coefficient_for_Maxwellian_electrons_m³_per_s": {"kT = 2 eV": 7.2e-16, "kT = 3 eV": 5.7e-15, "kT = 5 eV": 3.8e-14, "kT = 10 eV": 2e-13}, "agreement": "Its first level, at 8.62 eV, is 4% above ωB97M-V's vertical ionisation energy. Its peak is 13% above that on Hartree–Fock's levels, and its rate at kT = 3 eV is 30% above theirs."}, "in_ωB97M-V": {"dipole_moment_D": 1.74, "mean_polarisability_Å³": 19.5}, "atoms_in_ωB97X-D3(BJ)_Å": "Ge 0.000 0.000 0.000; C 0.615 -1.772 -0.518; H 1.243 -2.211 0.266; H -0.248 -2.432 -0.703; H 1.201 -1.704 -1.447; C -0.493 0.102 1.881; H -0.671 1.146 2.184; H -1.427 -0.460 2.037; H 0.286 -0.331 2.521; C -1.488 0.536 -1.134; H -2.326 -0.173 -1.043; H -1.843 1.539 -0.856; H -1.168 0.563 -2.187; O 1.233 1.245 -0.397; C 2.188 1.726 0.516; C 3.367 0.775 0.687; N 3.016 -0.419 1.453; C 3.863 -1.551 1.118; C 3.040 -0.168 2.885; H 1.732 1.944 1.501; H 2.567 2.686 0.124; H 3.680 0.463 -0.321; H 4.226 1.312 1.147; H 4.934 -1.374 1.360; H 3.784 -1.775 0.044; H 3.534 -2.442 1.677; H 2.663 -1.049 3.428; H 2.394 0.685 3.139; H 4.064 0.057 3.257", "run_times": ["ωB97X-D3(BJ) relaxations of a neutral species, with its vibrations, and its single points in four functionals and with spin–orbit coupling, and its ions at that structure, its Hartree–Fock orbitals and its dipole in small fields, in PySCF (29 atoms): 1,496 s on 16 vCPUs (AMD EPYC).", "ωB97X-D3(BJ) single points of a neutral and its cation, with the neutral's Hartree–Fock orbitals and G0W0 levels, in PySCF (29 atoms): 410 s on 16 vCPUs (AMD EPYC)."]}